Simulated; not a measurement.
{"material": "AlN with Sr on 16.7% of the cation sites and Sn on 16.7% of the cation sites, stress-free", "series": ["AlN with 8 X on cation sites and 8 Sn on cation sites, in a cell of 48 formula units, stress-free: the element X changes", "AlN with 8 Sr on cation sites and 8 X on cation sites, in a cell of 48 formula units, stress-free: the element X changes", "AlN with n Sr on cation sites and n Sn on cation sites, in a cell of 48 formula units, stress-free: the number n changes"], "method": "Plane-wave PAW DFT in our DFT code, with static nuclei, in a neutral periodic cell of 48 formula units, Al32Sr8Sn8N48. Structures were searched with the learned potential PET-MAD, which also proposed the steps, and relaxed on r²SCAN+rVV10's forces at the k-point (¼, ¼, ¼). Values in r²SCAN, PBEsol and LDA are each relaxed again in that functional, on its own lattice, and HSE06's are single points on the r²SCAN+rVV10 structures. Energies, gaps and charges are taken on four k-points that include Γ, after a search for lower electronic states, which also tries spin in the main method, and in the others if the gap is narrow. A gap is between the last filled and the first empty level there, a defect's included. The smooth cutoff is centred at 570 eV, or 510 eV in HSE06. The cell's size and c/a are free, and it keeps its hexagonal or cubic shape. The cations are in one fixed quasi-random arrangement. Coordinations are Hoppe's effective ones, with their weighted bond lengths. Rock salt and zinc blende have a quasi-random arrangement of their own. Two cells' levels are lined up by the mean electrostatic potential at their N atoms. There is no vibrational, surface or interface energy.", "known_errors": ["The checks against measurements give mean differences, for r²SCAN+rVV10 unless another method is named. Our marks were set beforehand. A value's is in brackets, and changes between compositions or stresses have to be within 50% of their size, with 80% going the right way.", "The lattice constant a, against AlScN and GaScN films: 0.8% off on 13 values (mark 1%); the changes are 31% off; 9 of 9 go the right way. This met our marks.", "The ratio c/a, against AlScN, AlBN, GaScN and ZnMgO films: 0.9% off on 20 values (mark 1.5%); the changes are 33% off; 12 of 12 go the right way. This met our marks.", "The HSE06 gap, against AlScN, AlBN, AlYN and ZnMgO films: 12% off on 13 values (mark 10%); the changes are 39% off; 7 of 8 go the right way. This missed our marks.", "The dopant's share past which rock salt is lower than wurtzite, against where it first appears in films: 33% off on 4 values (mark 25%). This missed our marks. It's 49% against 35 to 40% in AlScN, 37% against 58% in ZnMgO, and 19% against 30% in AlCrN.", "Other dopants weren't checked, nor the effects of vacancies or strain.", "VASP's r²SCAN+rVV10 differs by 1% on 7 energies (of 339 meV per formula unit on average).", "In undoped crystals, on 33 energies (of 350 meV per formula unit on average), the differences from the RPA are 3% for r²SCAN+rVV10, 5% for r²SCAN, 9% for PBEsol, 6% for LDA and 4% for HSE06.", "A doped cell's stress-free phases are searched twice, the second time harder. So a lower form may remain.", "Another quasi-random arrangement of the dopants changed 36 energies between phases by 5% on average, and 27 meV per formula unit at most."], "phases": {"wurtzite": {"search": "PET-MAD relaxed 27 starts, of which 0 kept this phase, and r²SCAN+rVV10 refined 2.", "not_found": "In r²SCAN+rVV10 it had 1 of its 24 columns turn over. It ended with a mean buckling of 0.61 Å, 0 columns flat, and its atoms 0.24 Å rms sideways from their sites. That end lies at -46.7 meV per formula unit from the zinc blende phase."}, "rock salt": {"search": "PET-MAD relaxed 27 starts, of which 0 kept this phase, and r²SCAN+rVV10 refined 2.", "not_found": "In r²SCAN+rVV10 it distorted past our own limit of 0.40 Å rms. It ended 0.64 Å rms from that lattice's sites. That end lies at +293.0 meV per formula unit from the zinc blende phase."}, "zinc blende": {"search": "PET-MAD relaxed 51 starts, of which 51 kept this phase, and r²SCAN+rVV10 refined 2.", "r²SCAN+rVV10": {"a_A": 4.642, "volume_per_cation_site_A3": 25.01, "by_element": {"Al": {"coordination": 3.9, "bond_A": 1.912, "bader_charge_e": 2.48}, "Sn": {"coordination": 4.0, "bond_A": 2.078, "bader_charge_e": 1.94}, "Sr": {"coordination": 4.0, "bond_A": 2.4, "bader_charge_e": 1.42}, "N": {"coordination": 3.4, "bond_A": 1.945, "bader_charge_e": -2.21}}}, "r²SCAN": {"a_A": 4.651}, "PBEsol": {"a_A": 4.648}, "LDA": {"a_A": 4.609}, "gap_eV": {"r²SCAN+rVV10": 1.11, "r²SCAN": 1.12, "PBEsol": 0.69, "LDA": 0.8, "HSE06": 1.89}}}, "r²SCAN+rVV10_structure_of_the_wurtzite_start's_end": {"cell_A": [[9.908, 0.0, 0.0], [0.0, 11.441, 0.0], [0.0, 0.0, 10.667]], "fractional_positions": {"Al": "0.9943 0.0117 0.9922; 0.1681 0.2415 0.0114; 0.9991 0.1509 0.2446; 0.9930 0.0065 0.5016; 0.1502 0.2513 0.4953; 0.9908 0.1712 0.7443; 0.1459 0.4177 0.6704; 0.9865 0.6775 0.2632; 0.1580 0.9292 0.2571; 0.9801 0.5063 0.5062; 0.9877 0.6650 0.7384; 0.1510 0.9126 0.7493; 0.3285 0.1599 0.2594; 0.5102 0.4129 0.2561; 0.5077 0.2527 0.4895; 0.3360 0.4947 0.0379; 0.5095 0.7306 0.9972; 0.5170 0.9229 0.2686; 0.5224 0.7526 0.5028; 0.5159 0.8955 0.7428; 0.8371 0.2509 0.9828; 0.6726 0.1597 0.2631; 0.6766 0.9983 0.5018; 0.8333 0.2449 0.5028; 0.6687 0.1669 0.7300; 0.8333 0.4146 0.7398; 0.6626 0.4950 0.0005; 0.8350 0.9246 0.2680; 0.6767 0.4997 0.5069; 0.8287 0.7580 0.5132; 0.6732 0.6615 0.7411; 0.8393 0.9296 0.7396", "Sr": "0.1579 0.3987 0.2517; 0.3438 0.9809 0.9977; 0.3451 0.0057 0.4998; 0.3195 0.1569 0.7383; 0.5039 0.4098 0.7612; 0.3356 0.6864 0.7701; 0.6593 0.0109 0.9940; 0.8189 0.7646 0.9812", "Sn": "0.0027 0.4925 0.9928; 0.1508 0.7516 0.0088; 0.1539 0.7576 0.5003; 0.5027 0.2542 0.0149; 0.3408 0.6788 0.2356; 0.3390 0.4983 0.4918; 0.8317 0.4093 0.2509; 0.6774 0.6709 0.2581", "N": "0.9919 0.9949 0.1850; 0.1637 0.2010 0.1823; 0.9922 0.1670 0.4286; 0.1413 0.4235 0.4772; 0.0052 0.0116 0.6800; 0.1235 0.2596 0.6679; 0.0048 0.1769 0.9334; 0.1805 0.4078 0.0008; 0.9704 0.5299 0.1860; 0.1487 0.7596 0.2078; 0.9816 0.6620 0.4419; 0.1322 0.9197 0.4282; 0.9858 0.5045 0.6861; 0.1247 0.7605 0.6852; 0.0181 0.6512 0.9133; 0.1309 0.9100 0.9308; 0.3417 0.9919 0.2393; 0.5096 0.2456 0.2135; 0.3241 0.2147 0.4278; 0.5240 0.4192 0.4368; 0.3326 0.9421 0.7218; 0.5209 0.2287 0.6549; 0.3313 0.1850 0.9557; 0.4948 0.4274 0.9906; 0.3606 0.5026 0.2187; 0.5181 0.7666 0.1829; 0.3448 0.6822 0.4394; 0.5419 0.8987 0.4371; 0.3060 0.4954 0.6780; 0.5377 0.7470 0.6689; 0.3321 0.6601 0.0132; 0.5233 0.8626 0.9122; 0.6749 0.0031 0.2224; 0.8352 0.2390 0.1771; 0.6758 0.1672 0.4383; 0.8329 0.4118 0.4459; 0.6714 0.0007 0.6843; 0.8317 0.2510 0.6837; 0.6707 0.2070 0.9103; 0.8261 0.4129 0.9332; 0.6639 0.4972 0.1873; 0.8416 0.7674 0.2150; 0.6762 0.6596 0.4494; 0.8385 0.9185 0.4525; 0.6984 0.5098 0.6758; 0.8323 0.7550 0.6961; 0.6366 0.6329 0.9196; 0.8543 0.9533 0.9068"}}, "run_times": ["one phase's search with PET-MAD, and its r²SCAN+rVV10 relaxations in our DFT code, 6 runs (96 atoms): 213 to 676 s each on 8 vCPUs (AMD EPYC, Intel Xeon).", "r²SCAN+rVV10 single points in our DFT code, with a search for lower electronic states and Bader charges (96 atoms): 264 s on 8 vCPUs (Intel Xeon).", "the phases, bands and saddle relaxed again in r²SCAN, in our DFT code, with steps from PET-MAD (96 atoms): 63 s on 8 vCPUs (Intel Xeon).", "r²SCAN single points in our DFT code, with a search for lower electronic states (96 atoms): 32 s on 8 vCPUs (Intel Xeon).", "the phases, bands and saddle relaxed again in PBEsol, in our DFT code, with steps from PET-MAD (96 atoms): 63 s on 8 vCPUs (Intel Xeon).", "PBEsol single points in our DFT code, with a search for lower electronic states (96 atoms): 143 s on 8 vCPUs (Intel Xeon).", "the phases, bands and saddle relaxed again in LDA, in our DFT code, with steps from PET-MAD (96 atoms): 202 s on 8 vCPUs (Intel Xeon).", "LDA single points in our DFT code, with a search for lower electronic states (96 atoms): 30 s on 8 vCPUs (Intel Xeon).", "HSE06 single points in our DFT code, with a search for lower electronic states (96 atoms): 842 s on 16 vCPUs (Intel Xeon)."]}